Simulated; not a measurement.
{"formula": "NaCdAsO4", "space_group": "Pnma", "property": "refractive index and optical absorption", "method": {"name": "r²SCAN by independent particles, moved to HSE06's gap, without excitons, local fields, phonons or spin–orbit coupling", "program": "dft", "known_error": "In our tests on 54 crystals with direct gaps over 1.2 eV, it missed the refractive index measured below the gap by 3% on average, while Abbe numbers were about a quarter too high, and absorption near the edge was often only half the measured."}, "notes": ["The remaining notes are on the crystal's structure and ground state.", "The gap in r²SCAN is typically 20 to 30% too narrow, by our tests."], "values": {"refractive_index_at_long_wavelengths": 1.73, "electronic_permittivity": 3.0, "refractive_index_at_589_nm": 1.76, "refractive_index_at_589_nm_by_polarisation": {"along a": 1.76, "along b": 1.75, "along c": 1.77}, "birefringence_at_long_wavelengths": 0.019, "birefringence_at_589_nm": 0.017, "abbe_number": 40, "onset_of_direct_absorption_at_1_per_μm_eV": 4.67, "onset_above_band_gap_eV": 0.61, "onset_of_direct_absorption_at_10_per_μm_eV": 5.43, "direct_absorption_at_589_nm_per_μm": 0, "efficiency_of_an_ideal_solar_cell_0.5_μm_thick_by_direct_absorption_percent": 0.0}, "structure": {"cell": {"a": 11.174, "b": 6.562, "c": 5.226}, "sites": [["Na", "4a", 0, 0, 0], ["Cd", "4c", 0.2182, 0.25, 0.4889], ["As", "4c", 0.3996, 0.25, 0.9348], ["O", "4c", 0.0402, 0.25, 0.6858], ["O", "4c", 0.3964, 0.25, 0.2559], ["O", "8d", 0.1714, 0.5486, 0.2934]], "relaxed_in": "r²SCAN", "starting_structure": "a measured one from the Crystallography Open Database"}, "ground_state": {"method": "r²SCAN", "program": "dft", "energy_above_hull_meV_per_atom": 0, "magnetic_order": "none"}, "notes_on_the_results": {"notes": ["Every transition is moved up by 1.13 eV, which makes the least direct gap 4.06 eV, as in HSE06. That is also its band gap.", "The transition across r²SCAN's least direct gap, at Γ, is forbidden or nearly so: its Kane energy 2|p|²/m is under 0.01 eV. The first transition at that point whose mean Kane energy is 1 eV or more lies 1.01 eV higher.", "Direct absorption that is under 1 per μm, but can still matter in a thick piece, begins at the least direct gap of 4.06 eV.", "Some polarisation reaches 1 per μm at 4.59 eV, and at 5.07 eV all of them do, a spread of 0.48 eV. By axis, it is first reached at 4.71 eV along a, 4.59 eV along b and 5.07 eV along c.", "Up to 11 eV, the mean ε₂, smoothed by 0.1 eV, has peaks of 2.2 at 7.8 eV, 2.1 at 8.8 eV and 2.5 at 10.0 eV.", "The onsets share the error of HSE06's gap. In our tests on crystals other than halides to which it gave 4 to 6 eV, HSE06 missed 14 measured band gaps by 0.4 eV on average, nearly always too narrow, and 28 edges of absorption by as much, either way."]}, "run_times": {"this_property": ["HSE06 single point with band energies (28 atoms, 30 k-points, bands at 6 k-points): 39 s on 16 vCPUs (AMD EPYC).", "r²SCAN single point with independent-particle optics (28 atoms, 48 k-points, 24-point k-mesh for the optics, 219 bands, k·p interpolation between the k-points): 97 s on 4 vCPUs (AMD EPYC).", "r²SCAN single point with independent-particle optics (28 atoms, 48 k-points, 1 k-point for the optics, 44 empty bands): 32 s on 4 vCPUs (AMD EPYC).", "Together these used 19 vCPU-minutes."]}}